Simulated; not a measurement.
{"formula": "LaSiP3", "space_group": "P2_1/c", "property": "point defect", "of": {"defect": "S on P's site", "site": ["P", "4e", 0.3213, 0.7099, 0.7429]}, "method": {"name": "r²SCAN supercell at one k-point, searched from several starting structures in PBEsol, corrected for its size, and set against HSE06's band edges", "program": "VASP 6.6.1, with our DFT code for the band edges and the permittivity, and pydefect 0.10.1 for the correction"}, "notes": ["Charges from +1 to −1 were calculated, in a supercell of 80 atoms whose images lie 11.4 Å apart. There, at one mean-value k-point, away from Γ, VASP relaxed twelve defect structures with PBEsol, and then, with r²SCAN, the best at each charge that the defect held. A relaxation stops, often at its first step in the second functional, once it is predicted to gain under 4 meV more in the first or 8 meV in the second, and that gain is counted. One that runs out of steps may have up to 50 meV left. The size correction (after Kumagai and Oba) uses a static permittivity of 17.0 to 19.3 by axis. Of three sites it is on the one that is lowest at a charge of +1, by 0.80 and 1.28 eV in PBEsol. Its other charges were started only there, and on another site its levels may differ.", "Only the nearest neighbours are listed, so longer bonds may be left out."], "caution": "Some of these results are doubtful; see the notes after them.", "values": {"host_band_gap_eV": 1.27, "stable_charges": [1, 0], "transition_levels": [{"charges": "+1/0", "above_valence_band_eV": 1.25, "below_conduction_band_eV": 0.02, "kind": "shallow donor"}], "formation_energy_with_fermi_level_at_valence_band_top_eV": {"+1": -0.14, "0": 1.12, "-1": 2.82}, "formation_energy_with_fermi_level_in_mid_gap_eV": 0.5, "growth_for_these_energies": {"favours_the_defect": "most", "chemical_potentials_from_elements_at_0_K_eV": {"S": -1.93, "P": -0.2}, "in_equilibrium_with": ["solid SiP from the Materials Project", "solid LaPS from the Materials Project"]}}, "structure": {"cell": {"a": 4.359, "b": 12.88, "c": 7.904, "beta": 93.62}, "sites": [["La", "4e", 0.1724, 0.1876, 0.0402], ["Si", "4e", 0.4724, 0.5542, 0.82], ["P", "4e", 0.1601, 0.058, 0.4555], ["P", "4e", 0.3213, 0.7099, 0.7429], ["P", "4e", 0.3321, 0.526, 0.3986]], "relaxed_in": "r²SCAN", "starting_structure": "a calculated one from the Open Quantum Materials Database"}, "ground_state": {"method": "r²SCAN", "program": "our DFT code", "energy_above_hull_meV_per_atom": 5, "magnetic_order": "none"}, "notes_on_the_results": {"notes": ["Aligned by the mean electrostatic potential, HSE06's valence-band top lies 0.26 eV below r²SCAN's, and its conduction-band bottom 0.04 eV above r²SCAN's, whose gap is 0.97 eV with the supercell's settings. Unless it is said below, a deep level stays put while those edges move, so its depth changes by that edge's shift.", "The level (+1/0) is shallow: no deeper state of its electron was found by a search that began in PBEsol, and a hydrogen-like model with a calculated band mass of 0.5 free-electron masses binds it by roughly 0.021 eV. No negative state was found to be stable in the gap (though the crossing (+1/−1) lies only 0.21 eV inside the conduction band).", "At a charge of +1, it has 1 Si at 2.15 Å, where P had 1 Si at 2.19 Å.", "At a charge of −1 it or the atoms near it can rearrange, but the best such structure that was found misses being stable by 0.43 eV where it comes nearest: it has 1 Si at 2.40 Å and 1 La at 2.89 Å, where P had 1 Si at 2.19 Å and 1 La at 3.01 Å, and lies 0.5 Å off the site.", "Much of the conduction-band bottom lies on La, whose 4f levels r²SCAN misplaces, so the defect's levels are less sure than usual.", "With the Fermi level less than 0.14 eV above the valence-band top its energy is below zero, so it would form until it had pushed the Fermi level back.", "The remaining notes are on the crystal's structure and ground state.", "The crystal lies 5 meV per atom above another structure of this formula, one from the Materials Project in space group Pna2_1.", "At its size, the gap in r²SCAN is typically 20 to 40% too narrow, by our tests, and can be under half the real one."], "on_the_method": {"known_error": "Twenty donors' levels were 0.15 eV from measured ones on average, but the seven deeper than 0.1 eV were 0.4 off and the worst 1.4; formation energies were 0.5 eV off for Schottky and Frenkel pairs, nearly all in halides, and a like calculation of neutral oxygen vacancies was 0.8 eV off."}}, "run_times": {"this_property": ["Our DFT code, r²SCAN single point (20 atoms, 24 k-points): 12 s on 4 vCPUs (AMD EPYC).", "Our DFT code, HSE06 single point with band energies (20 atoms, 54 k-points, bands at 5 k-points): 4.9 min on 32 vCPUs (AMD EPYC).", "Our DFT code, r²SCAN single point with band energies (20 atoms, 48 k-points, bands at 4 k-points): 16 s on 4 vCPUs (AMD EPYC).", "Our DFT code, r²SCAN DFPT Γ-point phonons, permittivity and Born charges with their ground state (20 atoms, 56 k-points, further k-points of its own for the field's response): 2.0 min on 16 vCPUs (AMD EPYC).", "pydefect, finite-size charge corrections, 16 runs: 2 to 6 s each on 4 vCPUs, summing to 47 s.", "Its runs, timed or not, include those on the perfect crystal, and any on an element, but not those behind its hull of competing phases."]}}